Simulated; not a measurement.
{"material": "amorphous SiO₂/largely crystalline HfO₂ with an oxide layer of 75% Ba and 25% Dy", "family": "dipole layers between amorphous silica and largely crystalline hafnia", "design": {"dopant": "Ba", "codopant": "Dy", "share": 25}, "added_cations_1e14_per_cm2": {"Ba": 5.44, "Dy": 1.81}, "method": "Learned potentials made this structure. NEP89 quenched the two films, and PET-MAD relaxed them, and then, with every mass set to 25 u, melted the middle of the stack at 5000 K, held it at 3200 K for 4.5 ps, cooled it to 1400 K in 9 ps and then to 100 K, and relaxed it. r²SCAN in our DFT code at 500 eV (PAW, Γ point, dipole correction) then relaxed it for up to 12 steps, towards 0.12 eV/Å. Atoms tagged 0 stayed where the potentials put them, and those tagged 2 moved as one body. The undoped stacks' and crystalline oxides' values were calculated beforehand in our DFT code, with the same PAW files. A threshold shift is the vacuum step of a blank, which is the same stack with a layer of HfO₂, less this stack's. The learned potential is poor for open 4f shells, so it melted Y in place of Dy, and only the DFT relaxation tells the two apart. There Dy is trivalent, with its 4f electrons held in the core, so their levels are left out of the gap.", "check_against_measurements": "This method missed its check: for six elements, differences between mean shifts were 0.32 V off, where 0.25 was allowed and predicting no change gives 0.44. That supports a large change's direction, and not its size. The other quantities are unchecked. No measured shift was compared for Ba. Measured with Dy alone, in other stacks: about −0.25 V from a 1 nm cap, of which an unknown share reached the interface (Van Elshocht et al., Journal of Vacuum Science and Technology B 27, 209, 2009).", "limits": "There is no silicon channel, gate metal or fixed charge, and the layer was put at the interface by hand. The potentials have no explicit long-range electrostatics. PET-MAD's energies favour large dipoles more than r²SCAN's do, so it probably exaggerates differences between layers. The slab's free faces can set its gap. The melt's height is fixed by an assumed volume for each oxide, which the added thickness mostly repeats.", "note": "This is one small glass. Its step scatters from glass to glass by 0.6 to 1.2 V, depending on the layer, so only the mean of many is a prediction. A state's shares are as our DFT code divides it among the atoms, and another division would give other shares.", "caution": "Some of these results are doubtful; see the notes after them.", "zero_of_the_shifts": "The blank only adds HfO₂ to HfO₂, which should shift nothing, yet its vacuum step lies 0.26 ± 0.05 V from that of the stack with no layer, for an unknown cause. So the zero of these shifts is unsure by about that much, and those from the blank were mostly more negative than the measured ones.", "threshold_shift_of_all_cells_V": {"mean": -1.202, "standard_error": 0.08, "cells": 128, "mean_from_the_stack_with_no_layer": -0.937}, "r2SCAN": {"vacuum_step_hafnia_less_silica_eV": -1.137, "slab_gap_eV": 3.938, "highest_filled_state_shares": {"O": 0.95, "Si": 0.03, "Hf": 0.0, "Ba": 0.01, "Dy": 0.0}, "lowest_empty_state_shares": {"O": 0.39, "Si": 0.0, "Hf": 0.6, "Ba": 0.0, "Dy": 0.0}, "threshold_shift_V": -0.688, "largest_force_left_eV_per_angstrom": 0.047, "dopants": {"Ba": {"effective_coordination_number": 5.29, "oxygen_bond_angstrom": 2.711, "share_of_its_oxygens_on_Si": 0.55, "share_of_its_oxygens_on_Hf": 0.55}, "Dy": {"effective_coordination_number": 5.01, "oxygen_bond_angstrom": 2.232, "share_of_its_oxygens_on_Si": 0.36, "share_of_its_oxygens_on_Hf": 0.64}}, "Si_O_Si_bridges": 42, "oxygens_on_one_Si": 12, "O_O_bonds": 0}, "structure_from_the_learned_potentials": {"cell_angstrom": [10.5, 10.5, 29.0], "elements": "O Si O O O O O O Si Si O O O Si O O O Si O O Si O O O Si Si O Si Si Si Si O O O O O O Si Si O Si O Si O O O O O Si Si O O O Si O O O Si O O Si O Si O O Si Si O O O O O Hf O O O Hf O O O O O O O O O Hf O Hf O O O O O O O Hf O O O O O Hf O Hf O O O Hf O Hf Hf Hf O O O Hf O Hf Hf O O O Hf Hf O Hf O Hf O O Hf O O O Hf O Hf Hf Hf O Hf O O Ba Ba O Ba O Dy O Ba O O O Ba Dy O O Ba O", "tags": "11000011000111110101000110110001100010001001010111000100100101010110100021211122221122221212212211122111121222221212111121122122212211111212211111111111111111111", "positions_angstrom": [[9.273, 3.827, 12.107], [0.66, 1.335, 9.194], [7.84, 9.416, 5.58], [8.157, 5.403, 7.369], [1.144, 0.239, 5.826], [3.814, 4.537, 5.567], [6.317, 8.897, 10.352], [6.562, 0.969, 9.728], [5.002, 1.686, 6.102], [2.759, 5.348, 6.53], [5.724, 2.92, 5.356], [2.596, 2.445, 11.949], [4.187, 10.156, 9.412], [2.08, 0.925, 11.858], [6.359, 4.279, 11.953], [8.427, 9.206, 11.888], [7.448, 3.324, 8.878], [2.52, 9.358, 16.05], [1.737, 1.59, 7.949], [0.842, 0.841, 12.994], [8.158, 5.497, 5.742], [0.932, 2.723, 5.628], [3.029, 6.828, 5.948], [1.188, 4.594, 11.21], [9.668, 8.201, 11.631], [9.995, 9.21, 8.632], [10.084, 8.457, 10.061], [10.217, 4.013, 10.834], [6.322, 9.556, 6.146], [4.019, 7.942, 6.564], [8.679, 4.283, 8.419], [5.202, 5.743, 9.951], [9.501, 6.704, 12.111], [1.177, 5.092, 6.428], [6.14, 9.698, 7.764], [0.122, 8.522, 5.584], [0.416, 8.789, 12.541], [4.744, 5.787, 8.426], [5.435, 4.437, 5.811], [9.903, 0.354, 8.682], [5.114, 4.44, 10.994], [5.652, 0.36, 5.486], [0.051, 3.935, 6.206], [1.934, 4.298, 13.782], [9.838, 3.474, 7.601], [5.05, 3.162, 9.959], [8.956, 8.503, 7.62], [1.467, 0.533, 10.375], [0.618, 9.892, 13.728], [6.115, 2.377, 9.02], [4.578, 7.365, 8.0], [5.369, 8.294, 5.732], [9.338, 4.465, 5.252], [6.785, 8.825, 11.955], [8.583, 6.984, 5.341], [2.973, 9.179, 6.473], [10.48, 2.555, 10.043], [1.333, 9.26, 6.43], [5.412, 1.902, 7.647], [3.725, 4.726, 11.787], [9.041, 8.372, 5.998], [6.648, 7.332, 12.52], [1.845, 1.586, 6.329], [9.42, 4.916, 9.705], [5.596, 4.886, 7.373], [2.323, 4.026, 12.268], [5.752, 10.04, 9.317], [3.397, 1.702, 5.919], [3.159, 10.366, 12.292], [3.217, 5.222, 8.112], [0.969, 8.95, 7.987], [6.674, 5.241, 5.112], [6.404, 7.857, 23.462], [8.32, 2.207, 17.31], [10.36, 6.119, 23.835], [3.736, 6.322, 20.2], [9.083, 9.323, 16.405], [4.898, 4.199, 18.902], [2.302, 9.615, 23.882], [5.107, 9.606, 23.831], [2.621, 4.359, 22.058], [10.401, 4.37, 21.872], [2.008, 0.233, 16.686], [9.18, 6.062, 20.236], [2.303, 6.109, 23.876], [7.877, 0.86, 22.071], [6.403, 0.858, 23.458], [7.549, 9.611, 23.888], [2.438, 7.118, 18.612], [10.408, 0.862, 21.875], [6.496, 7.174, 16.726], [10.353, 2.622, 23.826], [2.627, 0.86, 22.067], [4.129, 9.271, 15.745], [5.158, 7.852, 21.873], [7.879, 7.864, 22.077], [5.636, 9.188, 17.1], [8.898, 7.906, 17.972], [2.904, 5.328, 17.681], [5.15, 4.356, 21.865], [2.297, 2.614, 23.877], [9.308, 7.481, 15.495], [10.295, 4.482, 19.397], [9.029, 9.783, 20.24], [7.216, 3.242, 15.922], [10.409, 7.876, 21.882], [9.945, 10.236, 14.784], [7.873, 4.366, 22.065], [3.741, 6.109, 22.348], [7.544, 2.611, 23.877], [8.991, 6.114, 22.361], [1.153, 4.363, 23.455], [8.4, 1.183, 18.994], [5.156, 0.853, 21.87], [3.91, 9.627, 20.26], [5.106, 6.102, 23.827], [5.008, 0.79, 19.619], [7.257, 9.909, 16.257], [9.75, 7.992, 19.756], [8.354, 6.245, 16.792], [5.102, 2.61, 23.824], [7.242, 2.087, 14.405], [7.205, 4.696, 17.85], [1.159, 7.864, 23.465], [1.154, 0.863, 23.46], [6.336, 9.457, 19.143], [3.742, 9.61, 22.354], [7.549, 6.108, 23.886], [8.987, 2.615, 22.352], [1.084, 8.424, 19.299], [10.359, 9.622, 23.846], [3.737, 2.61, 22.347], [9.157, 2.744, 20.036], [9.918, 5.119, 17.571], [6.63, 2.029, 19.631], [5.375, 7.818, 19.888], [5.341, 3.733, 15.897], [6.399, 4.359, 23.453], [6.632, 4.301, 19.728], [8.995, 9.615, 22.366], [2.628, 7.862, 22.07], [2.937, 4.254, 19.476], [1.368, 5.667, 19.726], [6.522, 6.25, 19.967], [1.032, 6.46, 14.67], [1.486, 0.519, 19.528], [8.075, 4.935, 15.16], [4.792, 0.962, 14.194], [3.653, 2.344, 20.185], [5.06, 5.468, 17.082], [4.834, 0.499, 17.714], [8.108, 1.451, 12.156], [9.769, 0.141, 17.807], [1.839, 9.194, 14.538], [6.191, 10.079, 12.737], [0.375, 2.103, 16.119], [7.839, 5.53, 12.9], [4.362, 7.744, 18.137], [1.317, 3.172, 18.891], [3.06, 8.474, 10.563], [2.031, 7.958, 16.759]]}, "structure_after_r2SCAN": {"cell_angstrom": [10.5, 10.5, 29.0], "elements": "O Si O O O O O O Si Si O O O Si O O O Si O O Si O O O Si Si O Si Si Si Si O O O O O O Si Si O Si O Si O O O O O Si Si O O O Si O O O Si O O Si O Si O O Si Si O O O O O Hf O O O Hf O O O O O O O O O Hf O Hf O O O O O O O Hf O O O O O Hf O Hf O O O Hf O Hf Hf Hf O O O Hf O Hf Hf O O O Hf Hf O Hf O Hf O O Hf O O O Hf O Hf Hf Hf O Hf O O Ba Ba O Ba O Dy O Ba O O O Ba Dy O O Ba O", "tags": "11000011000111110101000110110001100010001001010111000100100101010110100021211122221122221212212211122111121222221212111121122122212211111212211111111111111111111", "positions_angstrom": [[9.294, 3.808, 12.09], [0.666, 1.33, 9.181], [7.84, 9.416, 5.58], [8.157, 5.403, 7.369], [1.144, 0.239, 5.826], [3.814, 4.537, 5.567], [6.124, 8.878, 10.319], [6.528, 0.962, 9.724], [5.002, 1.686, 6.102], [2.759, 5.348, 6.53], [5.724, 2.92, 5.356], [2.648, 2.439, 11.787], [4.115, 10.237, 9.299], [2.132, 0.921, 11.782], [6.353, 4.224, 11.902], [8.339, 9.136, 11.691], [7.448, 3.324, 8.878], [2.42, 9.236, 15.822], [1.737, 1.59, 7.949], [0.908, 0.892, 12.932], [8.158, 5.497, 5.742], [0.932, 2.723, 5.628], [3.029, 6.828, 5.948], [1.199, 4.601, 11.178], [9.617, 8.175, 11.53], [9.995, 9.21, 8.632], [10.075, 8.355, 9.98], [10.23, 4.002, 10.816], [6.322, 9.556, 6.146], [4.019, 7.942, 6.564], [8.679, 4.283, 8.419], [5.212, 5.738, 9.942], [9.54, 6.696, 12.084], [1.177, 5.092, 6.428], [6.14, 9.698, 7.764], [0.122, 8.522, 5.584], [0.347, 8.891, 12.336], [4.744, 5.787, 8.426], [5.435, 4.437, 5.811], [9.903, 0.354, 8.682], [5.103, 4.429, 10.965], [5.652, 0.36, 5.486], [0.051, 3.935, 6.206], [1.914, 4.171, 13.726], [9.838, 3.474, 7.601], [5.016, 3.166, 9.919], [8.956, 8.503, 7.62], [1.461, 0.494, 10.338], [0.566, 9.924, 13.564], [6.107, 2.379, 9.016], [4.578, 7.365, 8.0], [5.369, 8.294, 5.732], [9.338, 4.465, 5.252], [6.703, 8.786, 11.882], [8.583, 6.984, 5.341], [2.973, 9.179, 6.473], [10.501, 2.554, 10.026], [1.333, 9.26, 6.43], [5.412, 1.902, 7.647], [3.727, 4.733, 11.775], [9.041, 8.372, 5.998], [6.602, 7.289, 12.433], [1.845, 1.586, 6.329], [9.418, 4.913, 9.706], [5.596, 4.886, 7.373], [2.338, 3.983, 12.209], [5.675, 10.067, 9.284], [3.397, 1.702, 5.919], [3.199, 10.358, 12.216], [3.217, 5.222, 8.112], [0.969, 8.95, 7.987], [6.674, 5.241, 5.112], [6.252, 7.735, 23.148], [8.265, 2.15, 17.109], [10.208, 5.996, 23.522], [3.596, 6.205, 19.888], [8.956, 9.276, 16.124], [4.767, 4.086, 18.619], [2.15, 9.492, 23.569], [4.955, 9.484, 23.518], [2.469, 4.237, 21.745], [10.25, 4.248, 21.558], [1.918, 0.1, 16.488], [9.039, 5.939, 19.919], [2.151, 5.986, 23.563], [7.725, 0.738, 21.757], [6.251, 0.735, 23.145], [7.397, 9.488, 23.575], [2.304, 6.958, 18.305], [10.256, 0.739, 21.562], [6.353, 7.049, 16.446], [10.201, 2.499, 23.512], [2.475, 0.737, 21.754], [4.017, 9.146, 15.488], [5.006, 7.729, 21.56], [7.728, 7.742, 21.764], [5.526, 9.048, 16.815], [8.74, 7.853, 17.685], [2.777, 5.178, 17.37], [4.998, 4.234, 21.552], [2.145, 2.491, 23.564], [9.161, 7.426, 15.217], [10.15, 4.356, 19.109], [8.892, 9.666, 19.939], [7.186, 3.174, 15.728], [10.258, 7.753, 21.569], [9.841, 10.251, 14.549], [7.722, 4.243, 21.752], [3.589, 5.986, 22.035], [7.392, 2.488, 23.563], [8.84, 5.992, 22.048], [1.001, 4.24, 23.142], [8.271, 1.062, 18.749], [5.004, 0.731, 21.557], [3.755, 9.509, 19.942], [4.954, 5.98, 23.514], [4.87, 0.668, 19.295], [7.129, 9.821, 15.967], [9.604, 7.874, 19.458], [8.233, 6.189, 16.553], [4.95, 2.487, 23.511], [7.27, 1.994, 14.248], [7.085, 4.615, 17.587], [1.007, 7.742, 23.152], [1.002, 0.741, 23.146], [6.192, 9.33, 18.852], [3.591, 9.488, 22.04], [7.397, 5.985, 23.573], [8.835, 2.492, 22.038], [0.93, 8.255, 18.981], [10.207, 9.5, 23.533], [3.585, 2.488, 22.034], [9.021, 2.63, 19.778], [9.809, 5.047, 17.298], [6.49, 1.918, 19.342], [5.219, 7.688, 19.582], [5.281, 3.553, 15.649], [6.247, 4.236, 23.14], [6.488, 4.187, 19.456], [8.844, 9.492, 22.052], [2.476, 7.74, 21.757], [2.792, 4.095, 19.145], [1.25, 5.496, 19.441], [6.381, 6.138, 19.688], [0.847, 6.414, 14.328], [1.333, 0.36, 19.233], [8.023, 4.86, 14.945], [4.8, 0.96, 14.156], [3.503, 2.203, 19.859], [4.933, 5.32, 16.78], [4.758, 0.41, 17.386], [8.13, 1.384, 12.062], [9.642, 0.051, 17.537], [1.729, 9.111, 14.325], [6.201, 10.054, 12.695], [0.384, 2.121, 15.932], [7.822, 5.506, 12.802], [4.218, 7.614, 17.828], [1.156, 3.026, 18.54], [3.026, 8.511, 10.459], [1.904, 7.821, 16.47]]}, "notes_on_the_results": {"known_limit": "Where our DFT code holds a lanthanide's 4f shell in the core, it uses pslibrary's PAW files with an added f projector. That projector was set by agreement with VASP, so a repeat in VASP isn't wholly independent. "}, "run_times": ["melt and quench of 2 cells with the learned potential PET-MAD, 64 runs (161 atoms): 2,192 to 5,043 s each on 4 vCPUs (AMD EPYC, Intel Xeon).", "r²SCAN relaxation in our DFT code, 128 runs (161 atoms): 113 to 1,314 s each on 16 vCPUs (AMD EPYC, Intel Xeon).", "HSE06 single point in our DFT code, 4 runs (161 atoms): 537 to 1,134 s each on 16 vCPUs (AMD EPYC, Intel Xeon)."]}